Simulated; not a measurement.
{"formula": "Ta2Ru5SnB2", "space_group": "P4/mbm", "property": "Mössbauer parameters", "of": {"nucleus": "119Sn"}, "method": {"name": "r²SCAN", "program": "dft", "known_error": "In our tests its isomer shifts missed 27 measured ones by 0.12 mm/s on average, and its splittings were typically a quarter off, and too large for tin(II)."}, "notes": ["The parameters are for atoms at rest. Velocities are for the γ ray of 23.87 keV. The splitting has the sign of eQVzz, for the excited level's tabulated quadrupole moment Q of −132 mb (Stone, IAEA, INDC(NDS)-0833, 2021).", "The isomer shift is against CaSnO₃ or SnO₂, from the density at the nucleus by a straight line that is fitted to the measured shifts of 27 sites. How well it ranks similar crystals hasn't been tested.", "Spin–orbit coupling is left out, which can move the gradients at and beside Ta and Sn. In our tests it moved some heavy elements' by next to nothing, and Bi's in Bi₂Se₃ by over half."], "structure": {"cell": {"a": 9.397, "c": 3.015}, "sites": [["Ta", "4g", 0.1764, 0.6764, 0], ["Ru", "2c", 0, 0.5, 0.5], ["Ru", "8j", 0.0712, 0.2209, 0.5], ["Sn", "2a", 0, 0, 0], ["B", "4g", 0.378, 0.878, 0]], "relaxed_in": "r²SCAN", "starting_structure": "a calculated one from the Alexandria database"}, "values": {"sites": {"Sn": {"isomer_shift_mm_per_s": 1.23, "quadrupole_splitting_mm_per_s": -0.68, "Vzz_1e21_V_per_m2": 8.15, "asymmetry": 0, "Vzz_axis": "along c"}}}, "ground_state": {"method": "r²SCAN", "program": "dft", "energy_above_hull_meV_per_atom": 0, "magnetic_order": "none"}, "notes_on_the_results": {"notes": ["By Löwdin's projections, Sn's valence shell holds 1.17 s and 2.80 p electrons, of which the p orbital along the axis of Vzz holds 0.83 electrons, and the two across it 0.99 each on average. These counts move charge from anions to cations, so they compare only between sites with like neighbours, and to about 0.03 electron. In our tests an imbalance of under 0.2 electron followed the gradient poorly. In a few test crystals an s electron was worth about +3.6 mm/s of shift, and a p electron −0.4."]}, "run_times": {"this_property": ["r²SCAN single point with electric field gradients, 2 runs (20 atoms): 15 s (324 k-points) and 32 s (700 k-points) on 16 vCPUs (Intel Xeon).", "r²SCAN single point (20 atoms, 324 k-points): 38 s on 16 vCPUs (Intel Xeon).", "Together these used 23 vCPU-minutes."]}}